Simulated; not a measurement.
{"formula": "HgInZrI6", "space_group": "P312", "property": "magnetic ground state among collinear orders", "method": {"name": "r²SCAN+rVV10", "program": "dft", "known_error": "On insulators without a U in our tests, it told rightly whether a magnet has a net moment or is an antiferromagnet in 124 of 135, missed measured ordered moments by 0.4 μB on average, and gave an order to 9 of 22 that really have none. Its competing phases and elements may have used any of our builds. Put on one zero, their energies agreed within 0.13 meV per atom in nine of ten, but about one magnetic run in fifty ended in another state."}, "notes": ["The moments are spins alone, and a site's is that within a sphere whose radius is about 0.4 of its atom's shortest bond.", "The values with spin–orbit coupling rest on a further run, with no atom moved and the spins started along c. All the others leave it out."], "caution": "Some of these results are doubtful; see the notes after them.", "structure": {"cell": {"a": 7.534, "c": 8.065}, "sites": [["Hg", "1a", 0, 0, 0], ["In", "1d", "1/3", "2/3", 0.5], ["Zr", "1f", "2/3", "1/3", 0.5], ["I", "6l", 0.3669, 0.0148, 0.7099]], "relaxed_in": "r²SCAN+rVV10", "starting_structure": "a calculated one from the Alexandria database"}, "values": {"magnetic_order": "antiferromagnetic", "kind_of_order_is_decided_in_this_method": false, "net_moment_μB_per_formula_unit": 0.0, "site_moments_μB": {"In": [0.21, -0.21], "Zr": [0.24, -0.24], "I": [0.04, -0.04]}, "with_spin_orbit": {"sizes_of_spin_moments_μB": {"In": 0.2, "Zr": 0.24}}, "without_it_on_the_same_k_points": {"sizes_of_spin_moments_μB": {"In": 0.21, "Zr": 0.24}}, "list_of_orders": [{"order": "the ground state's order (spins opposed in all of the In–In pairs at 8.06 Å)", "energy_meV_per_magnetic_atom": -0.8}, {"order": "spins opposed in half of the In–In pairs at 8.06 Å", "energy_meV_per_magnetic_atom": -0.5}, {"order": "parallel spins", "energy_meV_per_magnetic_atom": 0}, {"order": "spins opposed in all of the In–In pairs at 8.06 Å (0.1 μB on Zr)", "energy_meV_per_magnetic_atom": 10.8}]}, "ground_state": {"method": "r²SCAN+rVV10", "program": "dft", "energy_above_hull_meV_per_atom": 105}, "notes_on_the_results": {"notes": ["By their coarse meshes of k-points, the list's energies can be several meV off.", "The crystal's strongest bonds, judged by their lengths, formed layers before its relaxation, and now form a three-dimensional network.", "The magnetic order is undecided, since the lowest states are too close to rank with confidence. One of them has a net moment of 1.0 μB per formula unit, and the values are for another. Spins are parallel out to 7.53 Å, and opposed in all of the Zr–Zr pairs at 8.06 Å and in all at 11.04 Å. The spins form alternating (001) layers, 8.1 Å apart.", "This is the lowest state found from 11 collinear starts. The list's distances and energies, per Zr, are from rougher runs with fewer k-points, on the structure relaxed from parallel spins. With the full k-points, and relaxed only where that promised a gain, this state lies 0.6 meV per Zr below parallel spins. Relaxing this order promised next to no gain, so its structure is the one to which the parallel start relaxed. The gap depends on the order: in r²SCAN+rVV10 and on the same k-points, another state, with a net moment of 1.0 μB per formula unit, has no gap. The list leaves out further states, from +11.2 up.", "The ground state's band edges weren't searched for again with spin–orbit coupling, so its gap with that may be too wide.", "In r²SCAN+rVV10, a gap as narrow as this crystal's is often half the real one, or less."]}}